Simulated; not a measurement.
{"formula": "CdSe", "space_group": "P6_3mc", "property": "point defect", "of": {"defect": "Se on Cd's site"}, "method": {"name": "HSE06 supercell at one k-point, with the atoms relaxed from where r²SCAN+rVV10 left them after a search in PBEsol, and corrected for its size, with r²SCAN+rVV10's changes of energy in a larger supercell of 96 atoms", "program": "VASP 6.6.1, with our DFT code for the band gap and the permittivities, and pydefect 0.10.1 for the correction", "known_error": "This sort of defect wasn't checked systematically, but donors' levels deeper than 0.1 eV were 0.3 eV from measured ones on average, and anion vacancies' 0.5 eV; those tests had no larger supercell and no relaxation in the hybrid."}, "notes": ["Charges from +4 to −2 were calculated, in a supercell of 48 atoms whose images lie 11.1 Å apart. There, at one mean-value k-point, away from Γ, VASP relaxed 31 defect structures with PBEsol, and then, with r²SCAN+rVV10, the best at each charge that the defect held. A relaxation stops, often at its first step in the second functional, once it is predicted to gain under 4 meV more in the first or 8 meV in the second, and that gain is counted. One that runs out of steps may have up to 50 meV left. The size correction (after Kumagai and Oba) uses a static permittivity of 9.4 to 9.9 by axis."], "caution": "Some of these results are doubtful; see the notes after them.", "structure": {"cell": {"a": 4.317, "c": 7.042}, "sites": [["Cd", "2b", "1/3", "2/3", 0], ["Se", "2b", "1/3", "2/3", 0.3757]], "relaxed_in": "r²SCAN+rVV10", "starting_structure": "a measured one from the Crystallography Open Database"}, "values": {"host_band_gap_eV": 1.58, "stable_charges": [2, 1, 0], "transition_levels": [{"charges": "+2/+1", "above_valence_band_eV": 0.21, "below_conduction_band_eV": 1.37}, {"charges": "+1/0", "above_valence_band_eV": 0.44, "below_conduction_band_eV": 1.14}], "capture_of_a_carrier": {"charge_before": 1, "captures": "electron", "zero_phonon_line_eV": 1.14, "relaxation_energy_eV": 0.57, "mean_phonon_energy_meV": 20, "huang_rhys_factor": 28.9, "classical_barrier_to_nonradiative_capture_eV": 0.14, "emission_peak_if_radiative_eV": 0.57, "emission_width_at_300_K_eV": 0.41}}, "ground_state": {"method": "r²SCAN+rVV10", "program": "our DFT code", "energy_above_hull_meV_per_atom": 0, "magnetic_order": "none"}, "notes_on_the_results": {"notes": ["VASP then relaxed the perfect cell and five of the defect's structures in HSE06, on the same lattice but without dispersion forces. The perfect cell's atoms hardly moved. The valence-band top is the perfect cell's highest level, moved by r²SCAN's step from its k-point to the true top, and the gap of 1.6 eV is HSE06's by our DFT code.", "With r²SCAN+rVV10, VASP also relaxed the states that are stable or nearly so in a larger supercell, of 96 atoms whose images lie 14.1 Å apart, and corrected them likewise. That changed their energies by +0.02 eV at +2, +0.02 eV at +1, +0.01 eV at 0, +0.02 eV at −1 and +0.04 eV at −2. HSE06 wasn't run in that cell, and its energies at those charges are given the same changes.", "As the Fermi level rises through the gap, the defect's charge goes from +2 to +1, then 0. (+2/+1) lies 0.21 eV above the valence-band top and 1.37 eV below the conduction-band bottom. (+1/0) lies 0.44 eV above the valence-band top and 1.14 eV below the conduction-band bottom. No negative state was found to be stable in the gap (though the crossing (0/−1) lies only 0.22 eV inside the conduction band).", "Counting from the valence-band top, the study from r²SCAN+rVV10's energies, in the same gap, has (+2/+1) at 0.15 eV; (+1/0) at 0.45 eV; (0/−2) at 1.57 eV.", "At a charge of +2, it has 4 Se at 2.53 to 2.58 Å, where Cd had 4 Se at 2.64 Å. At a charge of +1, with one unpaired electron and 80% of the atoms' spin on two Se, it has 4 Se at 2.53 to 3.04 Å, where Cd had 4 Se at 2.64 Å, and lies 0.5 Å off the site. At a charge of 0, it has 3 Se at 2.55 Å, where Cd had 4 Se at 2.64 Å, and lies 0.9 Å off the site.", "At a charge of −2 it can rearrange, but the best such structure that was found misses being stable by 0.29 eV where it comes nearest: it has 2 Se at 2.48 to 2.96 Å and 2 Cd at 2.73 to 2.77 Å, where Cd had 4 Se at 2.64 Å, and lies 1.9 Å off the site, and one Se atom has moved 1.3 Å away from the defect's site.", "The defect's own relaxation in HSE06 gained 0.02 eV at +2, 0.01 eV at +1, 0.01 eV at 0, 0.01 eV at −1 and 0.02 eV at −2.", "At a charge of +1 the defect can capture an electron from the conduction-band bottom, which frees 1.14 eV. The atoms then move, by 4.7 amu^½ Å in mass-weighted distance, and give 0.57 eV to phonons, so the emission peaks at 0.57 eV. Of that relaxation, 0.09 eV is the correction for the cell's size, mostly for the ions' polarisation beyond it. The motion and its forces are only those within the cell. By the forces that set off that motion, the phonons' mean energy is 20 meV, and so the Huang–Rhys factor is 29. That makes the band 0.25 eV wide at half its height in the cold, and 0.41 eV at 300 K. The two states' parabolas cross 0.14 eV up, which is the classical barrier to capture without light. Any error in HSE06's gap passes into these energies. Stiff modes rule the phonons' mean energy, so the Huang–Rhys factor is a lower bound. In our one test, HSE06 put the emission of C in GaN 0.6 eV too low.", "That near the valence-band top, and at so high a charge, (+2/+1) may not lie in the gap at all, given the error of the correction for the cell's size.", "Places off the site weren't searched at a charge of +4, and so small an ion may lie lower at one. Only the nearest neighbours are listed, so longer bonds may be left out.", "The charge +1 is stable by only 0.12 eV, which is within this method's error, so it may not be stable at all.", "The remaining notes are on the crystal's structure and ground state.", "At its size, the gap in r²SCAN+rVV10 is typically 20 to 40% too narrow, by our tests, and can be under half the real one."]}, "run_times": {"this_property": ["Our DFT code, r²SCAN single point, 2 runs (4 atoms): 6 s (108 k-points) and 7 s (486 k-points) on 4 vCPUs (AMD EPYC).", "Our DFT code, r²SCAN single point with band energies, 3 runs (4 atoms): from 5 s (108 k-points, bands at 3 k-points) to 8 s (108 k-points, bands at 64 k-points) on 4 vCPUs (AMD EPYC), summing to 20 s.", "Our DFT code, HSE06 single point (4 atoms, 196 k-points): 13 s on 16 vCPUs (AMD EPYC).", "Our DFT code, r²SCAN DFPT Γ-point phonons, permittivity and Born charges with their ground state (4 atoms, 245 k-points, 700-point k-mesh for the density and further k-points of its own for the field's response): 83 s on 4 vCPUs (AMD EPYC).", "pydefect, finite-size charge corrections, 37 runs: 2 to 3 s each on 4 vCPUs (AMD EPYC), summing to 95 s.", "Its runs, timed or not, include those on the perfect crystal, and the semilocal search for the defect's structures."]}}